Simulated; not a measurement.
{"formula": "K3AlO3", "space_group": "C2/m", "property": "Seebeck coefficient against doping and temperature", "of": {"carriers": "holes"}, "method": {"name": "Boltzmann equation at a constant relaxation time, on HSE06's bands with spin–orbit coupling, as our own script fitted them to its levels and r²SCAN's", "program": "The DFT code and BoltzTraP2 26.3.1", "known_error": "In our only tests with gaps over 1 eV in r²SCAN, on three oxides and TiCoSb, whose gaps reach 2.2 eV, it fell short of all 14 measured coefficients, typically by a third."}, "notes": ["BoltzTraP2 interpolated the bands from 139 k-points that symmetry leaves distinct, and misses further points near the edges by about 1 meV.", "Each mass is that of one parabolic band with as many holes and the same conductivity or Seebeck coefficient.", "The values without an axis are for grains of all orientations side by side. In so low a symmetry the axes are the conductivity's principal ones, which are found anew at each doping and temperature.", "While one sign of carrier conducts, the coefficient depends on how the relaxation time changes with energy, and not on its length. The second set of values has scattering in proportion to the density of states, which in doped crystals missed measurements by more, nearly always falling short, and sometimes had the wrong sign.", "Doping only moves the Fermi level in the static crystal's bands, which is crude at 10²¹ per cm³. Phonon drag and polarons are left out, and whether the crystal can be so doped or so heated isn't calculated.", "The remaining notes are on the crystal's structure and ground state.", "The gap in r²SCAN is typically 20 to 30% too narrow, by our tests."], "caution": "Some of these results are doubtful; see the notes after them.", "structure": {"cell": {"a": 6.977, "b": 10.969, "c": 6.433, "beta": 102.7}, "sites": [["K", "4g", 0, 0.1952, 0], ["K", "4h", 0, 0.2659, 0.5], ["K", "4i", 0.3718, 0, 0.1472], ["Al", "4i", 0.1623, 0, 0.6455], ["O", "4i", 0.0993, 0, 0.3541], ["O", "8j", 0.2171, 0.3687, 0.2378]], "relaxed_in": "r²SCAN", "starting_structure": "a calculated one from the Materials Project"}, "values": {"net_doping_per_cm3": [1e+18, 1e+19, 1e+20, 1e+21], "seebeck_coefficient_microvolt_per_K": {"300 K": [783, 584, 387, 194], "600 K": [843, 644, 446, 248], "900 K": [870, 671, 473, 274]}, "seebeck_coefficient_with_scattering_by_density_of_states_microvolt_per_K": {"300 K": [706, 508, 311, 132], "600 K": [808, 610, 412, 218], "900 K": [857, 659, 461, 264]}, "seebeck_coefficient_by_axis_microvolt_per_K": {"best conducting": {"300 K": [787, 589, 391, 199], "600 K": [842, 644, 446, 246], "900 K": [868, 669, 471, 271]}, "second": {"300 K": [814, 616, 418, 222], "600 K": [866, 668, 469, 270], "900 K": [889, 690, 492, 292]}, "third": {"300 K": [738, 539, 341, 144], "600 K": [798, 600, 401, 202], "900 K": [827, 629, 431, 231]}}, "conductivity_over_relaxation_time_1e18_per_ohm_m_s": {"300 K": [0.0018, 0.017, 0.17, 1.5], "600 K": [0.00097, 0.0097, 0.097, 0.91], "900 K": [0.00069, 0.0069, 0.069, 0.66]}, "conductivity_over_relaxation_time_by_axis_1e18_per_ohm_m_s": {"best conducting": {"300 K": [0.0029, 0.029, 0.29, 2.5], "600 K": [0.0016, 0.016, 0.16, 1.5], "900 K": [0.0012, 0.012, 0.12, 1.1]}, "second": {"300 K": [0.0012, 0.012, 0.12, 1.1], "600 K": [0.00085, 0.0085, 0.085, 0.82], "900 K": [0.00067, 0.0067, 0.066, 0.65]}, "third": {"300 K": [0.0011, 0.011, 0.11, 0.85], "600 K": [0.00043, 0.0043, 0.042, 0.37], "900 K": [0.00025, 0.0025, 0.025, 0.23]}}, "fermi_level_below_the_valence_band_top_eV": {"300 K": [-0.18, -0.12, -0.06, 0.0], "600 K": [-0.42, -0.3, -0.18, -0.06], "900 K": [-0.68, -0.5, -0.32, -0.13]}, "conductivity_mass_in_electron_masses": {"300 K": [16, 16, 16, 19], "600 K": [29, 29, 29, 31], "900 K": [41, 41, 41, 43]}, "seebeck_mass_in_electron_masses": {"300 K": [9.4, 9.4, 9.4, 9.1], "600 K": [7.5, 7.5, 7.4, 7.2], "900 K": [6.1, 6.1, 6.1, 5.9]}, "highest_power_factor_over_relaxation_time_1e10_W_per_m_K2_s": {"300 K": 5.7, "600 K": 5.6, "900 K": 4.9}, "doping_at_that_power_factor_per_cm3": {"300 K": 1e+21, "600 K": 1e+21, "900 K": 1e+21}, "seebeck_coefficient_at_that_power_factor_microvolt_per_K": {"300 K": 194, "600 K": 248, "900 K": 274}, "gap_of_these_bands_eV": 4.6}, "ground_state": {"method": "r²SCAN", "program": "dft", "energy_above_hull_meV_per_atom": 0, "magnetic_order": "none"}, "notes_on_the_results": {"notes": ["The holes are so heavy that they may hop rather than move in bands, which the calculation assumes.", "The bands are r²SCAN's, corrected by a fit to HSE06's own levels at 40 k-points. Near the edges the fit misses a point that is left out of it by about 4 meV, on average.", "The bands have a gap of 4.60 eV, against a gap of 3.66 eV in r²SCAN with spin–orbit coupling.", "Within 0.3 eV of their top, the valence bands have maxima at the zone-boundary point k = (0, 1, 0.5) (one valley), at Γ (one valley, 0.02 eV lower), at a point near k = (0, 0.67, 0) (2 valleys, 0.07 eV lower) and at the zone-boundary point k = (0, 1, 0) (one valley, 0.10 eV lower). Here k is in the reciprocal axes of the conventional cell. Valleys with a barrier of under 15 meV between them count as one.", "The highest power factor is sought among the dopings of 10¹⁷ to 10²¹ per cm³ that give the coefficient the carriers' own sign, and leave the Fermi level within 0.5 eV of the gap. At 300, 600 and 900 K it is still rising at one of those limits.", "The remaining notes are on the crystal's structure and ground state.", "Learned potentials relaxed some other structures of this formula and put them higher, and DFT didn't calculate them, so one may still be lower."]}, "run_times": {"this_property": ["r²SCAN+SOC single point with band energies, 6 runs (14 atoms, 48 k-points): from 7 s (bands at 4 k-points) to 19 s (bands at 74 k-points) on 16 vCPUs (AMD EPYC), summing to 82 s.", "Gaussian-process model of a hybrid's correction to the bands, 3 runs: 2 s each on 4 vCPUs (AMD EPYC), summing to 6 s.", "HSE06+SOC single point with band energies, 2 runs (14 atoms, 3×3×3 k-mesh, light settings): 55 s (bands at 12 k-points) and 59 s (bands at 18 k-points) on 16 vCPUs (AMD EPYC).", "BoltzTraP2, band interpolation and Boltzmann transport (14 atoms, 11 bands, 139 irreducible k-points): 6 s on 4 vCPUs (AMD EPYC).", "BoltzTraP2, band interpolation and search for valleys (14 atoms, 11 bands, 139 irreducible k-points): 3 s on 4 vCPUs (AMD EPYC).", "Together these used 53 vCPU-minutes."]}}